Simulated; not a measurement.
{"material": "amorphous SnO₂", "defect": "F in place of O", "method": "These results are calculated by density functional theory, in the hybrid HSE06 unless a key names another functional. The film is modelled by 6 periodic cells, with no surface, which were chosen from 8 for a low energy and a wide gap. First the learned potential PET-MAD-S 1.6 quenched them from the melt at about 60 K/ps, with springs to keep hot anions from pairing. r²SCAN then aged each by keeping whichever of over 100 local disturbances lowered it, and r²SCAN+rVV10 relaxed it to zero stress. Plain r²SCAN then relaxed its atoms once more. Each site is a random O atom of a cell. The film only relaxes about the defect, and isn't melted or annealed with it, so an impurity that was there during growth may be bonded otherwise. Our plane-wave PAW DFT code relaxed each charge at fixed volume and spin, first in r²SCAN (500 eV) from distorted starts and from the neighbouring charges' structures, and then in HSE06 (450 eV) from the best of those, at the k-point (¼, ¼, ¼), with Γ too for the band edges. Spin–orbit coupling and zero-point motion are left out. Charged cells have Kumagai and Oba's correction, and vertical levels that of Gake et al., both in our own code, with the film's dielectric constants from perturbation theory in r²SCAN, at Γ in one to three of its cells.", "known_error": "In our tests, mostly on vacancies, H and main-group guests in oxides and nitrides, a site's thermodynamic level in HSE06 moved by 0.05 eV in VASP at the same structures (root mean square), by 0.2 in a cell four times as large, and by 0.2 with 60% more starts, which moved a mean of six sites by 0.1. Most hardly moved, and a few by 1 eV or more. Those starts moved HSE06's vertical levels by 0.4 eV, and formation energies in both HSE06 and r²SCAN by 0.2, apart from two sites in Si₃N₄. Where we compared them, HSE06's gaps of such cells lay from about 1.5 eV under measured ones (SiO₂ and AlN) to about 1 over (Nb₂O₅), so whether a level near an edge is in a real film's gap isn't settled.", "check_against_measurements": "In HSE06, eleven vertical levels in amorphous oxides were 0.9 eV from measured absorption, photoemission and detrapping energies (root mean square), which misses our bar of 0.6, though an absorption also has the attraction that these leave out. The error in a change was 1.2 eV, against 2.1 for predicting none. HSE06's thermodynamic levels in two silicate glasses failed against redox potentials in melts: under 80% of pairs were in order, and changes were worse than predicting none. A melt compensates each charge and these cells don't, and the errors follow the defect's charge, by about 1 eV for each unit.", "definitions": "A level is the Fermi level at which two relaxed charges are equal in energy, whatever barrier lies between them. A vertical level keeps the atoms of its first charge, and has no attraction between electron and hole. Each method's edges are its own highest filled and lowest empty levels of the same cell with nothing added. They can be tail states, and they and the film's own traps can lie on the miscoordinated atoms that a fast quench leaves. U is the level at which a charge gains an electron less that at which it loses one. It is given only at sites where every carrier is on or beside the defect, so its mean needn't be the difference of the mean levels. A carrier counts as spread if under about half of it lies in a sphere of 15 atoms' volume. So small a cell can't hold a shallow, hydrogen-like state. A state with no unpaired electron is spin-restricted. Each method has its own state of each charge, which is the lowest that it found, except that one with a spread carrier has to be 0.7 eV lower to count, and one with a carrier trapped elsewhere 0.5 eV. Charges that weren't tried can be lower, as the film itself can trap further carriers. A bond is any contact within 0.45 Å of the covalent radii's sum that no third atom bridges at over 80°. Formation energies have the Fermi level at the method's own valence edge, and exchange atoms with F₂ molecules and O₂ molecules. They leave out what the glass itself gained, where undoing the defect shows a gain. An atom's spin or share is that in its Voronoi cell.", "charges_tried": ["+1", "0", "−1"], "site": "3 of 6", "place_angstrom": [0.66, 7.01, 1.48], "bonds_of_the_O_that_was_there_in_r2scan": "Sn at 2.07, Sn at 2.11, Sn at 2.13, Sn at 2.32 Å", "the_host_cells_atoms_by_number_of_bonds_in_r2scan": {"O": {"2": 6, "3": 63, "4": 1}, "Sn": {"5": 7, "6": 26, "7": 2}}, "structure_before_relaxing_made_from_the_r2scan_host": {"lattice_angstrom": [[11.055, -0.029, 0.294], [-0.033, 10.935, 0.009], [0.3, 0.011, 10.992]], "positions_angstrom": {"O1": [2.7, 7.37, 2.91], "O2": [2.78, 3.49, 9.49], "O3": [1.18, 5.95, 7.77], "O4": [7.9, 0.56, 2.01], "O5": [6.84, 5.52, 5.98], "O6": [4.8, 1.74, 8.73], "O7": [2.61, 1.46, 0.22], "O8": [8.23, 10.65, 9.56], "O9": [5.56, 3.01, 2.91], "O10": [2.59, 2.99, 2.46], "O11": [0.61, 1.98, 4.52], "O12": [7.83, 2.96, 0.97], "O13": [1.97, 9.09, 0.44], "O14": [7.21, 7.08, 8.13], "O15": [4.06, 9.74, 4.47], "O16": [9.7, 3.33, 2.94], "O17": [9.35, 5.8, 1.51], "O18": [0.13, 1.37, 2.03], "O19": [7.12, 10.46, 4.66], "O20": [9.08, 8.6, 1.82], "O21": [4.28, 8.81, 1.6], "O22": [10.06, 2.0, 10.49], "O23": [0.79, 4.03, 0.92], "O24": [5.97, 6.22, 0.98], "O25": [1.01, 0.75, 8.56], "O26": [7.3, 2.16, 9.53], "O27": [8.16, 2.06, 5.32], "O28": [6.03, 9.34, 8.86], "O29": [4.52, 7.63, 10.32], "O30": [3.42, 7.42, 5.32], "O31": [7.35, 5.45, 2.99], "O32": [8.42, 9.14, 6.77], "O33": [9.36, 4.67, 5.61], "O34": [11.0, 7.51, 10.44], "O35": [6.04, 3.33, 7.26], "O36": [6.68, 8.38, 2.82], "O37": [2.47, 0.24, 2.85], "O38": [9.8, 6.7, 7.44], "O39": [1.32, 10.71, 5.54], "O40": [7.27, 4.78, 9.84], "O41": [4.96, 6.11, 3.9], "O42": [10.12, 9.22, 8.73], "O43": [9.99, 0.81, 7.36], "O44": [6.08, 8.06, 5.68], "O45": [10.35, 4.78, 9.79], "O46": [9.61, 10.64, 4.34], "O47": [6.77, 0.32, 7.13], "O48": [5.82, 0.34, 11.05], "O49": [1.97, 8.74, 7.93], "O50": [0.37, 9.19, 2.78], "O51": [0.8, 8.02, 5.4], "O52": [0.29, 5.29, 3.59], "O53": [10.34, 10.58, 0.36], "O54": [3.63, 10.47, 9.78], "O55": [4.91, 3.15, 0.35], "O56": [4.92, 1.18, 5.28], "O57": [8.94, 3.64, 7.96], "O58": [3.32, 3.18, 4.81], "O59": [4.87, 0.6, 2.34], "O60": [3.58, 5.29, 1.36], "O61": [2.79, 1.67, 7.18], "O62": [4.0, 9.92, 7.06], "O63": [9.13, 7.14, 4.39], "O64": [0.76, 3.43, 7.0], "O65": [2.23, 6.09, 10.35], "O66": [4.82, 5.15, 9.44], "O67": [7.8, 7.72, 10.59], "O68": [3.83, 4.72, 6.84], "O69": [4.14, 7.02, 7.84], "Sn70": [6.36, 0.38, 9.14], "Sn71": [0.6, 0.09, 3.59], "Sn72": [5.4, 4.9, 2.38], "Sn73": [7.77, 3.66, 6.32], "Sn74": [5.52, 10.23, 5.81], "Sn75": [8.55, 0.24, 6.04], "Sn76": [9.24, 5.21, 3.61], "Sn77": [0.81, 7.29, 3.57], "Sn78": [3.79, 1.7, 3.6], "Sn79": [10.53, 4.81, 7.51], "Sn80": [4.91, 6.32, 6.04], "Sn81": [0.67, 3.3, 2.94], "Sn82": [11.03, 5.66, 0.33], "Sn83": [9.44, 1.77, 1.52], "Sn84": [8.13, 9.8, 3.11], "Sn85": [8.03, 7.24, 6.11], "Sn86": [2.89, 7.26, 0.87], "Sn87": [6.24, 6.55, 9.92], "Sn88": [2.47, 9.07, 5.92], "Sn89": [3.48, 10.6, 0.98], "Sn90": [10.24, 0.2, 9.46], "Sn91": [7.72, 7.06, 1.58], "Sn92": [4.29, 2.73, 6.44], "Sn93": [2.8, 3.56, 0.54], "Sn94": [4.01, 8.82, 8.76], "Sn95": [5.76, 3.44, 9.37], "Sn96": [8.09, 8.77, 8.82], "Sn97": [11.02, 8.85, 1.03], "Sn98": [0.84, 1.53, 6.55], "Sn99": [8.79, 3.51, 10.0], "Sn100": [0.28, 7.73, 8.12], "Sn101": [2.98, 5.4, 8.56], "Sn102": [2.83, 1.33, 9.2], "Sn103": [4.58, 8.09, 3.49], "Sn104": [6.19, 1.75, 1.34], "F105": [0.66, 7.01, 1.48]}}, "gap_in_hse06_ev": 2.38, "gap_in_r2scan_ev": 1.26, "levels": [{"charges": "+1/0", "above_valence_edge_in_hse06_ev": null, "below_conduction_edge_in_hse06_ev": null, "notes_on_hse06": ["Here there is no value, as a carrier is spread over the cell at charge 0."]}, {"charges": "0/−1", "above_valence_edge_in_hse06_ev": null, "below_conduction_edge_in_hse06_ev": null, "notes_on_hse06": ["Here there is no value, as a carrier is spread over the cell at charge 0 and −1."]}], "states_in_hse06": [{"charge": "+1", "unpaired_electrons": 0, "lowest_of_the_charges_tried_at_fermi_levels": "throughout the gap", "formation_energy_in_hse06_ev": -3.3, "formation_energy_in_r2scan_ev": -2.48, "correction_included_in_hse06_ev": 0.12, "bonds_of_the_added_F": "Sn at 2.14, Sn at 2.23, Sn at 2.24 Å", "unpaired_electrons_tried_in_either_method": [0], "starts": {"HSE06": 1, "r²SCAN": 7}, "largest_force_ev_per_angstrom": 0.025, "relaxed_positions_of_atoms_that_moved_over_0.15_angstrom": {"Sn77": [0.92, 7.29, 3.73]}}, {"charge": "0", "unpaired_electrons": 1, "carriers": "some spread over the cell", "bonds_of_the_added_F": "Sn at 2.14, Sn at 2.21, Sn at 2.30 Å", "atoms_with_most_spin": [{"atom": "Sn77", "spin": 0.05, "from_the_added_atom_angstrom": 2.3, "bonds": "O at 1.99, O at 2.07, O at 2.08, O at 2.08, F at 2.30, O at 2.38 Å"}], "unpaired_electrons_tried_in_either_method": [1], "starts": {"HSE06": 3, "r²SCAN": 8}, "largest_force_ev_per_angstrom": 0.007, "relaxed_positions_of_atoms_that_moved_over_0.15_angstrom": {"O1": [2.51, 7.33, 2.93], "O51": [0.79, 8.02, 5.66], "O63": [9.34, 7.13, 4.43], "Sn77": [0.64, 7.33, 3.8], "Sn103": [4.39, 8.06, 3.54], "F105": [0.53, 6.95, 1.53]}}, {"charge": "−1", "unpaired_electrons": 0, "carriers": "some spread over the cell", "bonds_of_the_added_F": "Sn at 2.13, Sn at 2.22, Sn at 2.34 Å", "other_minima": [{"uncorrected_energy_over_this_in_hse06_ev": 0.64, "unpaired_electrons": 2}], "unpaired_electrons_tried_in_either_method": [0, 2], "starts": {"HSE06": 2, "r²SCAN": 14}, "largest_force_ev_per_angstrom": 0.017, "relaxed_positions_of_atoms_that_moved_over_0.15_angstrom": {"O1": [2.5, 7.34, 2.94], "O51": [0.78, 8.03, 5.72], "O63": [9.36, 7.13, 4.43], "Sn77": [0.61, 7.34, 3.83], "Sn103": [4.38, 8.06, 3.55]}}]}